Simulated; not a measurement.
{"formula": "In4Sn3O12", "space_group": "P1", "property": "band gap under pressure", "method": {"name": "r²SCAN, from cells of slightly less and more volume with the shape and atoms relaxed, at 0 K", "program": "dft", "known_error": "In our tests of r²SCAN on nine mostly stiff crystals without moments, the gap's dE/d ln V was on average 1.0 eV from the measured one and its dE/dP 7 meV per GPa, though a soft crystal's error per GPa can be many times that."}, "notes": ["The slopes leave out spin–orbit coupling, which can change them.", "The remaining notes are on the crystal's structure and ground state.", "The gap of an oxide of Zn, Cd, In or tetravalent Sn in r²SCAN is often half the real one."], "values": {"gap_slope_with_pressure_meV_per_GPa": 42.9, "gap_slope_with_log_volume_eV": -7.74, "least_direct_gap_slope_with_log_volume_eV": -8.45, "hydrostatic_bulk_modulus_GPa": 180}, "structure": {"cell": {"a": 6.184, "b": 6.242, "c": 6.273, "alpha": 99.47, "beta": 99.46, "gamma": 99.46}, "sites": [["In", "1a", 0, 0, 0], ["In", "1a", 0.0924, 0.5525, 0.2547], ["In", "1a", 0.5343, 0.2897, 0.18], ["In", "1a", 0.7058, 0.8153, 0.4666], ["Sn", "1a", 0.2558, 0.0831, 0.5444], ["Sn", "1a", 0.3968, 0.6902, 0.8627], ["Sn", "1a", 0.7922, 0.3746, 0.7243], ["O", "1a", 0.0781, 0.5859, 0.9063], ["O", "1a", 0.2159, 0.2647, 0.294], ["O", "1a", 0.3022, 0.7595, 0.5544], ["O", "1a", 0.3403, 0.0032, 0.9568], ["O", "1a", 0.4521, 0.373, 0.7511], ["O", "1a", 0.478, 0.6252, 0.1739], ["O", "1a", 0.574, 0.105, 0.4609], ["O", "1a", 0.7147, 0.7684, 0.8058], ["O", "1a", 0.8106, 0.2736, 0.0248], ["O", "1a", 0.8144, 0.4975, 0.4479], ["O", "1a", 0.9856, 0.1179, 0.6822], ["O", "1a", 0.9841, 0.8667, 0.2874]], "relaxed_in": "r²SCAN", "starting_structure": "a calculated one from the Materials Project"}, "ground_state": {"method": "r²SCAN", "program": "dft", "energy_above_hull_meV_per_atom": 40, "band_gap_eV": 1.79, "band_gap_with_spin_orbit_eV": 1.79, "magnetic_order": "none"}, "notes_on_the_results": {"notes": ["With 2% less and more volume (steps of 0.02 in ln V), and the shape and atoms relaxed, the pressure changes by +3.78 and −3.43 GPa, which is a bulk modulus of 180 GPa. Each 1% of volume changes a by 0.24%, b by 0.36% and c by 0.41%, and the angles too.", "The r²SCAN gap changes by +154 meV when squeezed and by −156 meV when stretched, so dE/d ln V is −7.74 eV and dE/dP is 42.9 meV per GPa.", "The least direct gap changes by +170 meV when squeezed and by −168 meV when stretched, so its dE/d ln V is −8.45 eV and its dE/dP is 46.9 meV per GPa."]}, "run_times": {"this_property": ["r²SCAN relaxation in a fixed cell, 9 runs (19 atoms, 200 k-points): from 26 s (1 step) to 76 s (5 steps) on 16 vCPUs (AMD EPYC), summing to 7.5 min.", "r²SCAN single point with band energies, 3 runs (19 atoms, 48 k-points, bands at 77 k-points): 12 to 15 s each on 16 vCPUs (AMD EPYC), summing to 41 s.", "Together these used 2.2 vCPU-hours."]}}